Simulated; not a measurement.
{"formula": "Na4CdU3N8", "space_group": "R-3m", "property": "point defect", "of": {"defect": "Li on Cd's site"}, "method": {"name": "HSE06 supercell at one k-point, with the atoms held where r²SCAN left them after a search in PBEsol, and corrected for its size", "program": "VASP 6.6.1, with our DFT code for the band gap and the permittivities, and pydefect 0.10.1 for the correction"}, "notes": ["Charges from +1 to −1 were calculated, in a supercell of 64 atoms whose images lie 9.7 Å apart. There, at one mean-value k-point, away from Γ, VASP relaxed ten defect structures with PBEsol, and then, with r²SCAN, the best at each charge that the defect held. A relaxation stops, often at its first step in the second functional, once it is predicted to gain under 4 meV more in the first or 8 meV in the second, and that gain is counted. One that runs out of steps may have up to 50 meV left. The size correction (after Kumagai and Oba) uses a static permittivity of 9 to 30 by axis.", "Only the nearest neighbours are listed, so longer bonds may be left out.", "A shallow level's depth isn't the hybrid's own, since the model takes its mass and permittivity from the study in r²SCAN.", "The remaining notes are on the crystal's structure and ground state.", "One of its competing phases is an azide, and r²SCAN makes azides too stable beside N₂. So an azide can seem stable though the real one would release energy by giving off N₂.", "In our tests against measurement, r²SCAN bound U₂N₃ too strongly, by 0.12 to 0.15 eV per atom, though it had UN's formation energy right.", "With spin–orbit coupling a gap in r²SCAN is usually too narrow, so it needn't be nearer the real one than the gap without."], "caution": "Some of these results are doubtful; see the notes after them.", "structure": {"cell": {"a": 6.901, "c": 16.82}, "sites": [["Na", "3a", 0, 0, 0], ["Na", "9e", 0.5, 0, 0], ["Cd", "3b", 0, 0, 0.5], ["U", "9d", 0.5, 0, 0.5], ["N", "6c", 0, 0, 0.23], ["N", "18h", 0.1482, 0.8518, 0.1037]], "relaxed_in": "r²SCAN", "starting_structure": "a calculated one from the Alexandria database"}, "values": {"host_band_gap_eV": 2.27, "stable_charges": [0, -1], "transition_levels": [{"charges": "0/-1", "above_valence_band_eV": 0.04, "below_conduction_band_eV": 2.23, "kind": "shallow acceptor"}]}, "ground_state": {"method": "r²SCAN", "program": "our DFT code", "energy_above_hull_meV_per_atom": 27, "magnetic_order": "none"}, "notes_on_the_results": {"notes": ["VASP then ran HSE06 on two of the defect's structures and on the perfect cell, with the atoms held. Those are the states that were stable in r²SCAN or might become so, and the hybrid hasn't tested any other charge. The valence-band top is the perfect cell's highest level, moved by r²SCAN's step from its k-point to the true top, and the gap of 2.3 eV is HSE06's by our DFT code. These values leave out spin–orbit coupling, which narrows the ground state's gap by 0.21 eV.", "As the Fermi level rises through the gap, the defect's charge goes from 0 to −1. (0/−1) is shallow: no deeper state of its hole was found, and a hydrogen-like model with a calculated band mass of 1.3 free-electron masses binds it by roughly 0.042 eV. No positive state was found to be stable in the gap.", "Counting from the valence-band top, the study from r²SCAN's energies, in the same gap, has (0/−1) shallow, about 0.042 eV from the valence-band top by a hydrogen-like model.", "At a charge of −1, it has 6 N at 2.44 Å, where Cd had 6 N at 2.45 Å.", "In HSE06 some of the charge is in a band at a charge of 0, so that state is left out.", "Much of the conduction-band bottom lies on U, whose 5f levels r²SCAN misplaces, so the defect's levels are less sure than usual.", "These further numbers aren't settled. A state at a charge of 0 isn't counted, since some of the charge is in a band. If it is counted, then by HSE06's own states, at 0 and −1, (0/−1) lies 0.14 eV above the valence-band top. The energy of so spread a hole depends on the cell. At its one k-point, the perfect crystal's highest filled level lies 0.18 eV below the valence-band top, and the hole gains up to 0.14 eV by exchange with itself.", "The remaining notes are on the crystal's structure and ground state.", "At its size, the gap in r²SCAN is typically 20 to 40% too narrow, by our tests, and can be under half the real one."], "on_the_method": {"known_error": "Only two deep acceptors' levels were checked, which were 0.06 and 0.13 eV deeper than measured."}}, "run_times": {"this_property": ["Our DFT code, r²SCAN single point (16 atoms, 50 k-points): 9 s on 4 vCPUs (Intel Xeon).", "Our DFT code, HSE06 single point (16 atoms, 4×4×4 k-mesh): 36 s on 16 vCPUs (Intel Xeon).", "Our DFT code, r²SCAN single point with band energies (16 atoms, 108 k-points, bands at 4 k-points): 18 s on 4 vCPUs (Intel Xeon).", "Our DFT code, r²SCAN DFPT Γ-point phonons, permittivity and Born charges with their ground state (16 atoms, 98 k-points, 256-point k-mesh for the field's response in a reduced basis): 19 min on 16 vCPUs (Intel Xeon).", "pydefect, finite-size charge corrections, 11 runs: 2 to 3 s each on 4 vCPUs, summing to 26 s.", "Its runs, timed or not, include those on the perfect crystal, and the semilocal search for the defect's structures."]}}